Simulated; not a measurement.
{"formula": "SrMgAg2Zn2", "space_group": "P-3m1", "property": "optical response and colour of a metal", "method": {"name": "r²SCAN", "program": "dft", "known_error": "In our tests on 21 metals, its reflectance near 633 nm missed the measured one by 4 percentage points in the median, but by 19 to 28 in copper, TiN and AuAl₂, and in an earlier test by 38 in VN."}, "notes": ["The spectrum is that of independent particles, without local fields or spin–orbit coupling. The free electrons' damping isn't calculated, but taken as 0.1 eV. The transitions between bands are smeared by 0.1 eV, and their lifetimes, which would smooth peaks and dips, are left out.", "A reflectance is a flat surface's at normal incidence, and the colour is that of its mirror reflection in daylight. They and ε are means over polarisations. The film is free-standing and has that mean ε, and the sunlight is AM1.5G. The sphere is far smaller than the wavelength, and a value for a range is a mean over photon energy. The dip is the lowest clear local minimum from 390 to 750 nm, and its place is only rough.", "r²SCAN puts the filled d bands of Ag too high, so any transitions from them begin too low, in a true metal by some tenths of an eV.", "The lowest plasmon is taken as the first energy at which ε₁ rises through zero with an ε₂ under 2, or under 5 if that zero is sharp. The strongest peak of energy loss can lie far higher. Over 8 eV ε₁ often grazes zero, so the plasmon can be many eV wide, and another zero could have counted. Its energy hasn't been tested against measurement."], "values": {"unscreened_plasma_energy_of_free_electrons_eV": 6.08, "least_unscreened_plasma_energy_over_polarisations_eV": 3.95, "polarisation_of_plasmon_and_onset": "across c", "lowest_plasmon_eV": 8.7, "interband_onset_eV": null, "reflectance_percent": {"450 nm": 58, "550 nm": 68, "633 nm": 80, "650 nm": 80}, "permittivity_at_633_nm": {"ε1": -13, "ε2": 11}, "dip_in_reflectance": {"wavelength_nm": 520, "reflectance_percent": 52}, "interband_ε2": {"0.5 eV": 33, "0.75 eV": 19, "1 eV": 22, "1.25 eV": 24, "1.5 eV": 14, "2 eV": 9.2, "3 eV": 9.6, "5 eV": 3.0}, "plasmonic_quality_−ε1/ε2_at_633_nm": 1.2, "colour_CIELAB": {"L*": 86, "a*": 10, "b*": 8, "C*": 13}, "sunlight_absorbed_by_an_opaque_piece_percent": 28, "daylight_through_a_10_nm_film_percent": 37, "width_of_hyperbolic_range_eV": 0.2, "absorption_of_a_small_sphere_in_water_um2_per_um3": {"400 to 700 nm": 22, "700 to 1350 nm": 2.9}, "mean_interband_ε2_from_800_to_2500_nm": 21}, "structure": {"cell": {"a": 4.528, "c": 7.33}, "sites": [["Sr", "1a", 0, 0, 0], ["Mg", "1b", 0, 0, 0.5], ["Ag", "2d", "1/3", "2/3", 0.3142], ["Zn", "2d", "1/3", "2/3", 0.6931]], "relaxed_in": "r²SCAN", "starting_structure": "a calculated one from the Alexandria database"}, "ground_state": {"method": "r²SCAN", "program": "dft", "energy_above_hull_meV_per_atom": 24, "magnetic_order": "none"}, "notes_on_the_results": {"notes": ["The free electrons' plasma energy is 6.08 eV (6.9 across c and 4.0 along c). The plasmon is given for light polarised across c, where the crystal conducts best. With the transitions between bands, the lowest plasmon lies at 8.70 eV, where that polarisation's ε₁ rises through zero and ε₂, with the free electrons' part, is 1.2.", "Up to 8 eV, the mean ε₂ of the transitions between bands has local peaks of 26 at 1.2 eV, 12 at 2.5 eV and 3.2 at 5.2 eV. For light polarised across c, the ε₂ of the transitions between bands is already over 1 at 0.3 eV, the lowest energy that is looked at, so no onset is given. A clear window, in which it stays under 1 just above the plasmon, is looked for only where the plasmon lies under 5 eV.", "At 633 nm, by axis, ε is −15 + 4.3i across c and −7.7 + 23i along c. Depending on the polarisation, it reflects 88% across c and 63% along c, a contrast of 25 points.", "Between 0.5 and 5 eV, a small sphere of it in water absorbs with its most prominent peak at 4.27 eV, where its cross-section for each volume is 161 μm² per μm³ and ε is −3.0 + 2.5i for the polarisation that absorbs most. The sphere's plasmon needs ε₁ near −3.5 and a small ε₂.", "From 0.98 eV to 1.18 eV the crystal is hyperbolic: ε₁ is negative for one polarisation and positive for another, and in both larger in size than ε₂. The loss matters least at 1.15 eV, where ε is −44 + 33i across c and 24 + 19i along c. Its lower end is set by the positive ε₁, and just beyond it ε is 6.0 + 6.6i along c. Its upper end is set by the positive ε₁, and just beyond it ε is 23 + 26i along c."]}, "run_times": {"this_property": ["r²SCAN single point with independent-particle optics (6 atoms, 576 k-points, 85 bands, k·p interpolation between the k-points): 63 s on 4 vCPUs (AMD EPYC)."]}}